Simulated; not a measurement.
{"formula": "NiSnSbO6", "space_group": "C2/c", "property": "band gap and magnetic moments under pressure", "method": {"name": "r²SCAN+U (U = 2.4 eV on Ni), from cells of slightly less and more volume with the shape and atoms relaxed, at 0 K", "program": "dft", "known_error": "In our tests of r²SCAN on nine mostly stiff crystals without moments, the gap's dE/d ln V was on average 1.0 eV from the measured one and its dE/dP 7 meV per GPa, though a soft crystal's error per GPa can be many times that, and those tests say nothing of a magnet's slopes."}, "notes": ["The slopes leave out spin–orbit coupling, which can change them.", "The remaining notes are on the crystal's structure and ground state.", "In our tests on oxides, the gap in r²SCAN with a U missed measured ones by 0.5 eV on average, and was about as often too wide as too narrow.", "r²SCAN+U can choose the wrong magnetic order, or give one to a crystal that really has none."], "caution": "The crystal's structure or ground state is in some doubt; see the notes after the results.", "values": {"gap_slope_with_pressure_meV_per_GPa": -25.1, "gap_slope_with_log_volume_eV": 3.33, "least_direct_gap_slope_with_log_volume_eV": 3.32, "log_moment_slope_with_log_volume": 0.13, "hydrostatic_bulk_modulus_GPa": 133}, "structure": {"cell": {"a": 5.377, "b": 9.015, "c": 8.562, "beta": 94.18}, "sites": [["Ni", "4a", 0, 0, 0], ["Sn", "4e", 0, 0.3281, 0.25], ["Sb", "4e", 0, 0.6733, 0.25], ["O", "8f", 0.1322, 0.4945, 0.6176], ["O", "8f", 0.1582, 0.1702, 0.63], ["O", "8f", 0.1736, 0.1641, 0.1313]], "relaxed_in": "r²SCAN+U (U = 2.4 eV on Ni)", "starting_structure": "a calculated one from the Alexandria database"}, "ground_state": {"method": "r²SCAN+U", "program": "dft", "energy_above_hull_meV_per_atom": 207, "band_gap_eV": 0.61, "band_gap_with_spin_orbit_eV": 0.61, "magnetic_order": "antiferromagnetic", "kind_of_order_is_decided_in_this_method": false}, "notes_on_the_results": {"notes": ["With 2% less and more volume (steps of 0.02 in ln V), and the shape and atoms relaxed, in the same magnetic order, the pressure changes by +2.81 and −2.50 GPa, which is a bulk modulus of 133 GPa. Each 1% of volume changes a by 0.32%, b by 0.12% and c by 0.59%, and the angles too.", "The r²SCAN+U gap changes by −72 meV when squeezed and by +61 meV when stretched, so dE/d ln V is 3.33 eV and dE/dP is −25.1 meV per GPa.", "The least direct gap changes by −73 meV when squeezed and by +60 meV when stretched, so its dE/d ln V is 3.32 eV and its dE/dP is −25.0 meV per GPa.", "The integral of the spin density's size, which is 0.34 μB per atom, changes by −0.29% when squeezed and by +0.22% when stretched, so d ln m/d ln V is 0.13.", "The remaining notes are on the crystal's structure and ground state.", "The crystal's relaxation began in space group P-31c with 18 atoms in the primitive cell, and didn't keep that symmetry.", "Against the structure on which the magnetic orders were first compared, the lowest one's relaxation strains the crystal by up to 4.7% and shifts atoms by up to 0.16 Å."]}, "run_times": {"this_property": ["r²SCAN+U relaxation in a fixed cell, 7 runs (36 atoms, 84 k-points, spin-polarised): from 82 s (4 steps) to 4.0 min (6 steps) on 16 vCPUs (Intel Xeon), summing to 16 min.", "r²SCAN+U single point with band energies, 3 runs (36 atoms, 84 k-points, bands at 59 k-points, spin-polarised): 79 s to 1.8 min each on 16 vCPUs (Intel Xeon), summing to 4.7 min.", "Together these used 5.5 vCPU-hours."]}}